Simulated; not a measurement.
{"formula": "MgCu8Sn3", "space_group": "P3m1", "property": "relaxed structure and formation energy", "method": {"name": "r²SCAN", "program": "dft", "known_error": "On alloys and other crystals with few anions or none in our tests, it missed measured formation enthalpies by 0.05 eV per atom and volumes by 1.5% on average. Its competing phases and elements may have used any of our builds. Put on one zero, their energies agreed within 0.13 meV per atom in nine of ten, but about one magnetic run in fifty ended in another state."}, "notes": ["A learned potential took the relaxation's first steps, and DFT finished it. No distortion of lower symmetry was looked for, except any that an order of spins or orbitals brings, so the crystal may be unstable against one.", "The values with spin–orbit coupling rest on a further run, with no atom moved. All the others leave it out.", "The hull is built from a list of measured and predicted phases of these elements, in the same method. Most of those were relaxed by a learned potential and then loosely by DFT, which in a few left the potential's cell as it was.", "In our tests the cohesive energies of 22 transition metals missed by 0.4 eV per atom on average, and a compound carries its elements' errors in proportion.", "The states at the Fermi level are averaged over about 0.1 eV.", "A label such as Cu1 counts that element's sites, in the structure's order.", "The formation energy is relative to hcp Mg, fcc Cu and grey Sn.", "Our list of phases has no other structure of this formula, so none was compared.", "r²SCAN puts grey tin, the reference for Sn, about 0.1 eV per atom too far below white tin, the metal (against the real difference in Mehl et al., arXiv:2010.07168). So a metal's formation energy can be about 0.1 eV too high for each Sn atom, as our fit to measured intermetallics also finds, with a wide scatter. That changes its energy above the hull only where elemental Sn is a competing phase."], "structure": {"cell": {"a": 5.026, "c": 8.137}, "sites": [["Mg", "1a", 0, 0, 0], ["Cu", "1b", "1/3", "2/3", 0.0535], ["Cu", "1b", "1/3", "2/3", 0.5513], ["Cu", "3d", 0.1648, 0.8352, 0.3031], ["Cu", "3d", 0.5002, 0.4998, 0.8038], ["Sn", "1a", 0, 0, 0.6277], ["Sn", "1c", "2/3", "1/3", 0.0973], ["Sn", "1c", "2/3", "1/3", 0.4925]], "relaxed_in": "r²SCAN", "before_relaxation": {"source": "a calculated one from the Alexandria database", "space_group": "P3m1", "cell": {"a": 5.132, "c": 8.15}, "sites": [["Mg", "1a", 0, 0, 0], ["Cu", "1b", "1/3", "2/3", 0.0555], ["Cu", "1b", "1/3", "2/3", 0.5535], ["Cu", "3d", 0.1646, 0.8354, 0.3043], ["Cu", "3d", 0.5006, 0.4994, 0.807], ["Sn", "1a", 0, 0, 0.623], ["Sn", "1c", "2/3", "1/3", 0.104], ["Sn", "1c", "2/3", "1/3", 0.4989]]}}, "values": {"formation_energy_eV_per_atom": 0.021, "energy_above_hull_meV_per_atom": 80, "cohesive_energy_eV_per_atom": 3.53, "band_gap_eV": 0.0, "states_at_fermi_level_per_eV_per_atom": 0.27, "unenhanced_sommerfeld_coefficient_mJ_per_K2_per_mol_of_atoms": 0.65, "density_g_per_cm3": 8.29, "volume_Å3_per_atom": 14.84, "magnetic_order": "none", "formation_energy_with_spin_orbit_eV_per_atom": 0.024, "band_gap_with_spin_orbit_eV": 0.0, "states_at_fermi_level_with_spin_orbit_per_eV_per_atom": 0.27, "dimensions_of_bonding": 3, "is_polar": true, "nearest_neighbours_Å": {"Cu–Cu": 2.49, "Cu–Sn": 2.79, "Mg–Cu": 2.85}, "neighbours": {"Mg": "12 Cu (3 at 2.85, 3 at 2.93 and 6 at 2.98 Å) and 4 Sn (3 at 3.01 and 1 at 3.03 Å)", "Cu1": "6 Cu at 2.50 Å, 3 Sn at 2.92 Å and 3 Mg at 2.93 Å [icosahedron]", "Cu2": "6 Cu (3 at 2.50 and 3 at 2.52 Å) and 6 Sn (3 at 2.94 and 3 at 2.97 Å) [icosahedron]", "Cu3": "6 Cu (2 at 2.49, 2 at 2.50 and 2 at 2.54 Å), 1 Mg at 2.85 Å and 5 Sn (2 at 2.95, 1 at 3.01 and 2 at 3.02 Å) [icosahedron]", "Cu4": "6 Cu (1 at 2.50, 2 at 2.51 and 3 at 2.52 Å), 4 Sn (1 at 2.79, 2 at 2.89 and 1 at 2.92 Å) and 2 Mg at 2.98 Å [icosahedron]", "Sn1": "12 Cu (6 at 2.89, 3 at 2.97 and 3 at 3.01 Å), 1 Mg at 3.03 Å and 3 Sn at 3.10 Å", "Sn2": "12 Cu (3 at 2.79, 3 at 2.92 and 6 at 3.02 Å), 3 Mg at 3.01 Å and 1 Sn at 3.22 Å", "Sn3": "12 Cu (3 at 2.92, 3 at 2.94 and 6 at 2.95 Å) and 4 Sn (3 at 3.10 and 1 at 3.22 Å)"}, "lowest_mixture_of_other_formulas": [{"formula": "MgCu4Sn", "space_group": "F-43m", "share_of_atoms": 0.5, "formation_energy_eV_per_atom": -0.118, "structure_is_from": "the Materials Project"}, {"formula": "Cu", "share_of_atoms": 0.333}, {"formula": "Sn", "share_of_atoms": 0.167}], "energy_above_that_mixture_meV_per_atom": 80}, "notes_on_the_results": {"notes": ["No lower state came from starting with parallel spins."]}, "run_times": {"relaxation_and_ground_state": ["The learned potential PET-MAD, first guess at the structure, which DFT may not use (12 atoms): 12 s on 4 vCPUs (AMD EPYC).", "r²SCAN single point, 5 runs (12 atoms): from 13 s (240 k-points, light settings) to 36 s (600 k-points) on 4 vCPUs (Intel Xeon), summing to 2.0 min.", "r²SCAN relaxation, 2 runs (12 atoms): 11 s (288 k-points, 4 steps) and 19 s (600 k-points, 5 steps) on 16 vCPUs (AMD EPYC).", "r²SCAN single point with band energies (12 atoms, 288 k-points, bands at 173 k-points): 20 s on 16 vCPUs (AMD EPYC).", "r²SCAN single point with density of states (12 atoms, 144 k-points, 1,152-point k-mesh for the density of states): 15 s on 16 vCPUs (AMD EPYC).", "r²SCAN+SOC single point with density of states (12 atoms, 144 k-points, 1,152-point k-mesh for the density of states): 43 s on 16 vCPUs (AMD EPYC).", "Together these used 37 vCPU-minutes."]}}